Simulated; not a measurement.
{"formula": "ZnGeTeO6", "space_group": "P312", "property": "electric field gradients and quadrupole couplings", "method": {"name": "r²SCAN", "program": "dft", "known_error": "In our tests on 74 crystals, 83 quadrupole couplings of various elements lay typically 10% from the measured ones, and within 25% four times in five, though small ones can be far off."}, "notes": ["The gradients are for atoms at rest. Vzz is the tensor's principal value of largest size. A coupling is the size of eQVzz/h, for the isotope's tabulated quadrupole moment Q (Stone, IAEA, INDC(NDS)-0833, 2021).", "Spin–orbit coupling is left out, which can move the gradients at and beside Te. In our tests it moved some heavy elements' by next to nothing, and Bi's in Bi₂Se₃ by over half.", "The remaining notes are on the crystal's structure and ground state.", "The gap in r²SCAN is typically 20 to 30% too narrow, by our tests."], "structure": {"cell": {"a": 4.981, "c": 4.516}, "sites": [["Zn", "1a", 0, 0, 0], ["Ge", "1d", "1/3", "2/3", 0.5], ["Te", "1f", "2/3", "1/3", 0.5], ["O", "6l", 0.0047, 0.3598, 0.7306]], "relaxed_in": "r²SCAN", "starting_structure": "a calculated one, made by putting other elements into a structure from the Materials Project or the Crystallography Open Database and relaxing it with the learned potential PET-OMat"}, "values": {"sites": {"Zn": {"Vzz_1e21_V_per_m2": -0.5, "asymmetry": 0.0, "Vzz_axis": "along c", "isotope": "67Zn", "quadrupole_coupling_size_MHz": 1.47, "highest_NQR_line_MHz": 0.442}, "Ge": {"Vzz_1e21_V_per_m2": 2.3, "asymmetry": 0.0, "isotope": "73Ge", "quadrupole_coupling_size_MHz": 10.9, "highest_NQR_line_MHz": 1.82}, "Te": {"Vzz_1e21_V_per_m2": 4.63, "asymmetry": 0.0}, "O": {"Vzz_1e21_V_per_m2": -12.1, "asymmetry": 0.6, "isotope": "17O", "quadrupole_coupling_size_MHz": 7.48, "highest_NQR_line_MHz": 2.12}}}, "ground_state": {"method": "r²SCAN", "program": "dft", "energy_above_hull_meV_per_atom": 9, "magnetic_order": "none"}, "run_times": {"this_property": ["r²SCAN single point with electric field gradients (9 atoms, 8×8×8 k-mesh): 14 s on 4 vCPUs (AMD EPYC)."]}}